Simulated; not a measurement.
{"property": "core-level binding energies and their shifts (XPS)", "surface": "bare Si(100), with buckled dimers (p(2×2))", "species": "Ta(NMe2)5 (pentakis(dimethylamido)tantalum), adsorbed whole. 2 of its N are each bonded to 1 Si of the surface.", "structure_from": "r²SCAN+rVV10 in our DFT code relaxed it, after a search with a learned potential. It's the lowest structure found in which the adsorbate stays whole, but the search also met a lower product of a reaction. In that functional it lies at -2.20 eV from the clean slab and the free adsorbate.", "series": ["Core levels after adsorption of compounds of Ta on bare Si(100), with buckled dimers (p(2×2)), changing the ligands", "Core levels after adsorption of Ta(NMe2)5 on Si(100), changing how the surface is ended"], "slab": "The slab was cut from the bulk crystal, with 7 atomic layers and an H-capped back. The lowest 2 layers and their H are held. Here its cell has 56 Si, 46 H, Ta, 10 C and 5 N in all, on 1.18 nm², which makes 0.85 of the added species per nm². The p(2×2) buckling stands in for the real face's closely related c(4×2).", "definition": "A binding energy is the energy that takes one electron out of that atom's core shell, with the other electrons relaxed and the nuclei held, as in the main line of an X-ray photoelectron spectrum (XPS). It counts from the clean face's vacuum level, with the substrate's own lines held where they are on the clean face, as spectra are aligned in practice. A measured spectrum counts from the sample's Fermi level, and so lies several eV lower, so it's the distances between the lines here, the substrate's included, that compare with one. A shift is this line less the other, so that a positive one is a higher binding energy. Its initial-state part is the change in the depth of the shell's Kohn–Sham level without a hole, and its final-state part is the rest, which is negative where the hole is better screened. Satellites, multiplets and vibrations are left out.", "method": "Plane-wave PAW DFT in VASP 6.6.1, in r²SCAN, HSE06 and PBEsol, all on that one structure, with a cutoff of 450 eV, real-space projectors, Gaussian smearing of 0.05 eV, a shifted 2×2 mesh, and the Coulomb kernel cut off across the vacuum. The PAW files are Si_GW, H, Ta_pv, C and N_GW. Each energy is the difference of two self-consistent total energies, with and without the hole (ΔSCF). The hole is spherical and has no spin, and the rest of the core is frozen. The runs have no spin. The electron leaves the slab. Our own classical correction turns the thin slab, with a hole in every cell, into a thick solid with one hole. It treats the hole as a charge in a layered dielectric (after Komsa and Pasquarello, Phys. Rev. Lett. 110, 095505, 2013), whose permittivity is the slab's own answer to a field in r²SCAN. With a hole the bands' fillings are held, with few or no empty bands, so VASP's warnings of too few bands and of their order are expected. The energy is minimised until a step gains under 3 meV, or for at most 16 steps (twice, if those still gain over 30), in PBEsol from the ground state's orbitals, and then in each other functional from the last one's. That aims at the state which grows out of the ground state, though where the hole pulls an empty level down, electrons can drift into it. HSE06 took one point of that mesh, plus r²SCAN's change from there to the whole mesh. Charges are Bader's, from critic2, and count the hole's own. They're only a rough guide to a shift, since a hole makes its atom's basin swell, and the border between two atoms of one element moves easily. So a species' gain of Bader electrons overstates what the hole draws from the slab, most of all where its atom is bonded to the surface. A bond here is a distance within about 0.4 Å of the sum of two covalent radii.", "scale": "The calculation gives only differences, so each functional is made to match one measured line of each element, which no shift depends on: Ta 4f7/2 at 21.6 eV from the Fermi level in tantalum (as given by the X-Ray Data Booklet), with HSE06 made to match r²SCAN on TaCl5 gas instead; N 1s at 405.52 eV in NH3 gas (as given by Jana and Herbert, 2023); C 1s at 290.84 eV in CH4 gas (as given by Wang and Chong, 2025); Si 2p3/2 at 107.1 eV in SiH4 gas (our estimate from the 107.3 eV that Ozaki et al., 2016 give for Si 2p, which we take for the doublet's centre). ", "known_errors": "Our lab check was on bare and ended faces of Si, Ge, diamond and SiC, small organic molecules on Si and Ge, and bare III–V faces. r²SCAN missed 31 measured shifts between two lines of one element in one sample by 0.12 eV on average, or 25% of their mean size (HSE06 by 0.12 eV and PBEsol by 0.14 eV), and by 0.6 at most, and had the right sign in 24 of the 25 of 0.2 eV or more. It missed 6 distances between lines of unlike elements by 0.17 eV on average, or 0.06% (HSE06 by 0.16 eV and PBEsol by 0.24 eV), and by 0.3 at most. In a change of those from one species or surface to another it missed by 0.23 eV, or 25% of the changes' mean size. That met our own marks. It had no case like this one, with such a species on this sort of substrate, so these values' errors may be larger. A transition metal's own line in a compound is less sure: r²SCAN missed 6 measured shifts of Ti, Cr, Fe and Co between gases by 0.45 eV on average, or 18% (HSE06 by 0.30 eV). The scale of Ta is set in a metallic crystal, and carries over to other materials less well. On such scales r²SCAN's binding energies of gases were off from measurements by -0.1 to +0.1 eV for Sn, -1.2 to -0.3 eV for Ti, -1.1 to -0.3 eV for Cr, +0.3 to +0.4 eV for Fe and +0.2 to +0.9 eV for Co (at most 0.3%), and no other element was tested. A distance between such a line and another element's has that error too, and shifts between like compounds should be surer. On the molecules by which we chose the PAW files, r²SCAN's shifts differed on average from those of all-electron PySCF, whose whole core relaxes, by 0.19 eV for Ta (6%; 3 molecules; 0.07 eV in the final-state part alone), 0.04 eV for N (1%; 8 molecules; 0.02 eV in the final-state part alone), 0.05 eV for C (1%; 10 molecules; 0.03 eV in the final-state part alone) and 0.18 eV for Si (7%; 6 molecules; 0.11 eV in the final-state part alone). In tests on a few insulators and semiconductors, a line moved by 0.03 eV on average and 0.16 at most with the holes twice as far apart, at the same coverage (21 holes, in PBEsol); by 0.03 eV on average and 0.10 at most with a thicker slab (9 holes, in PBEsol); by 0.01 eV on average and 0.08 at most with a finer k-mesh (15 holes, in PBEsol); by 0.03 eV on average and 0.13 at most with a cutoff of 600 eV and exact projectors (9 holes, in r²SCAN). No shift of a surface species from a free molecule was checked against measurements, and such a one also has the error of the face's vacuum level. The lines are for this coverage, and include the field of the species in the other cells. In three PBEsol tests outside metals, a quarter of the coverage moved a line by 0.14 to 0.37 eV, or 14 to 27% of the species' change to the vacuum level. A line also depends on its structure: bonds 0.02 Å shorter moved one molecule's Hf 4f by 0.22 eV.", "doubts_on_the_structure": ["It counts as whole, but has 1 Ta–N bond stretched by over 18%, and so has gone part of the way to a reaction."], "substrate": {"about": "Its own lines are of a hole on one atom near the clean slab's middle, which is only 4 Å under its outermost atoms, moved by their initial-state shifts to the mean of that element's atoms there.", "binding_energy_eV": {"Si 2p3/2": {"r²SCAN": 104.24, "HSE06": 104.29, "PBEsol": 104.34}}, "standard_deviation_of_those_atoms'_levels_in_r²SCAN_eV": {"Si": 0.17}, "electronic_permittivity_in_the_slab's_middle_in_r²SCAN": 12.8, "change_of_the_vacuum_level_from_the_clean_face's_in_r²SCAN_eV": -2.9}, "lines": [{"line": "Ta 4f7/2", "atom": "Ta1", "which_is": "Ta in Ta(NMe2)5, bonded to 5 N", "atoms_like_it_with_itself": 1, "bond_lengths_ang": {"N": [1.93, 1.96, 2.02, 2.18, 2.47]}, "height_over_the_clean_face's_outermost_heavy_atom_ang": 2.8, "doubt": "Its energy was slow to settle, probably as electrons drifted into a level that the hole pulls down. So every functional's value may include some or all of that transfer, and a measured line may be split, or lie higher. ", "binding_energy_eV": {"r²SCAN": 30.8, "HSE06": 30.9, "PBEsol": 30.24}, "shifts": [{"from": "free Ta(NMe2)5's Ta bonded to 5 N", "eV": {"r²SCAN": 1.43, "HSE06": 1.56, "PBEsol": 1.34}, "initial-state_part_in_r²SCAN_eV": 3.74, "final-state_part_in_r²SCAN_eV": -2.31}], "in_r²SCAN": {"bader_charge_without_and_with_the_hole_e": [2.46, 2.04], "species'_gain_of_bader_electrons_with_the_hole": 0.67, "correction_for_the_hole's_images_already_included_eV": 2.82}}, {"line": "N 1s", "atom": "N2", "which_is": "N in Ta(NMe2)5, bonded to 2 C and Ta, and to Si of the surface", "atoms_like_it_with_itself": 1, "bond_lengths_ang": {"C": [1.48, 1.48], "Ta": [2.47], "surface Si": [1.89]}, "height_over_the_clean_face's_outermost_heavy_atom_ang": 1.3, "binding_energy_eV": {"r²SCAN": 404.71, "HSE06": 404.8, "PBEsol": 404.69}, "shifts": [{"from": "free Ta(NMe2)5's N bonded to 2 C and Ta (the mean of 5 such atoms, at 402.88 eV in r²SCAN, which lie from 402.74 to 403.32)", "eV": {"r²SCAN": 1.83, "HSE06": 1.86, "PBEsol": 1.64}, "initial-state_part_in_r²SCAN_eV": 3.42, "final-state_part_in_r²SCAN_eV": -1.59}], "in_r²SCAN": {"bader_charge_without_and_with_the_hole_e": [-1.46, -1.32], "species'_gain_of_bader_electrons_with_the_hole": 0.22, "correction_for_the_hole's_images_already_included_eV": 2.87}}, {"line": "N 1s", "atom": "N3", "which_is": "N in Ta(NMe2)5, bonded to 2 C and Ta, and to Si of the surface", "atoms_like_it_with_itself": 1, "bond_lengths_ang": {"C": [1.49, 1.5], "Ta": [2.18], "surface Si": [2.0]}, "height_over_the_clean_face's_outermost_heavy_atom_ang": 1.5, "binding_energy_eV": {"r²SCAN": 405.48, "HSE06": 405.58, "PBEsol": 405.44}, "shifts": [{"from": "free Ta(NMe2)5's N bonded to 2 C and Ta (the mean of 5 such atoms, at 402.88 eV in r²SCAN, which lie from 402.74 to 403.32)", "eV": {"HSE06": 2.64, "PBEsol": 2.39}, "initial-state_part_in_r²SCAN_eV": 4.31, "final-state_part_in_r²SCAN_eV": -1.71}], "in_r²SCAN": {"bader_charge_without_and_with_the_hole_e": [-1.41, -1.29], "species'_gain_of_bader_electrons_with_the_hole": 0.24, "correction_for_the_hole's_images_already_included_eV": 2.89}}, {"line": "C 1s", "atom": "C4", "which_is": "C in Ta(NMe2)5, bonded to 3 H and N", "atoms_like_it_with_itself": 10, "bond_lengths_ang": {"H": [1.09, 1.1, 1.1], "N": [1.46]}, "binding_energy_eV": {"r²SCAN": 291.84, "HSE06": 291.9, "PBEsol": 291.65}, "shifts": [{"from": "free Ta(NMe2)5's C bonded to 3 H and N", "eV": {"r²SCAN": 1.17, "HSE06": 1.22, "PBEsol": 1.0}, "initial-state_part_in_r²SCAN_eV": 2.75, "final-state_part_in_r²SCAN_eV": -1.58}], "in_r²SCAN": {"bader_charge_without_and_with_the_hole_e": [0.33, -0.79], "species'_gain_of_bader_electrons_with_the_hole": 0.23, "range_of_the_like_atoms'_initial-state_shifts_from_this_one_eV": [-0.61, 0.58], "correction_for_the_hole's_images_already_included_eV": 3.03}}, {"line": "N 1s", "atom": "N5", "which_is": "N in Ta(NMe2)5, bonded to 2 C and Ta", "atoms_like_it_with_itself": 3, "bond_lengths_ang": {"C": [1.45, 1.46], "Ta": [1.96]}, "height_over_the_clean_face's_outermost_heavy_atom_ang": 3.3, "doubt": "Its energy was slow to settle, probably as electrons drifted into a level that the hole pulls down. So every functional's value may include some or all of that transfer, and a measured line may be split, or lie higher. ", "binding_energy_eV": {"r²SCAN": 404.82, "HSE06": 404.96, "PBEsol": 404.85}, "shifts": [{"from": "free Ta(NMe2)5's N bonded to 2 C and Ta (the mean of 5 such atoms, at 402.88 eV in r²SCAN, which lie from 402.74 to 403.32)", "eV": {"r²SCAN": 1.94, "HSE06": 2.02, "PBEsol": 1.8}, "initial-state_part_in_r²SCAN_eV": 3.52, "final-state_part_in_r²SCAN_eV": -1.58}], "in_r²SCAN": {"bader_charge_without_and_with_the_hole_e": [-1.25, -1.19], "species'_gain_of_bader_electrons_with_the_hole": 0.35, "range_of_the_like_atoms'_initial-state_shifts_from_this_one_eV": [-0.13, 0.21], "correction_for_the_hole's_images_already_included_eV": 3.08}}, {"line": "Si 2p3/2", "atom": "Si6", "which_is": "surface Si bonded to 3 Si, and to N of the species", "atoms_like_it_with_itself": 2, "bond_lengths_ang": {"Si": [2.35, 2.39, 2.4], "species N": [1.89]}, "height_over_the_clean_face's_outermost_heavy_atom_ang": -0.3, "binding_energy_eV": {"r²SCAN": 104.96, "HSE06": 105.05, "PBEsol": 104.96}, "shifts": [{"from": "the substrate's own line", "eV": {"r²SCAN": 0.71, "HSE06": 0.76, "PBEsol": 0.62}, "initial-state_part_in_r²SCAN_eV": 0.63, "final-state_part_in_r²SCAN_eV": 0.08}], "in_r²SCAN": {"bader_charge_without_and_with_the_hole_e": [0.49, -0.49], "range_of_the_like_atoms'_initial-state_shifts_from_this_one_eV": [0.0, 0.22], "correction_for_the_hole's_images_already_included_eV": 2.68}}], "agreement_of_the_functionals": {"shifts_whose_sign_they_agree_on": 6, "shifts_whose_sign_they_disagree_on": 0, "their_mean_span": "0.21 eV, or 13% of the shifts' mean size"}, "clean_face's_top_atoms'_binding_energies_in_r²SCAN_eV": ["Si bonded to 3 Si, 0.0 Å deep: 103.74", "Si bonded to 4 Si, 1.5 Å deep: 104.27", "Si bonded to 3 Si, 0.7 Å deep: 104.46"], "structure": {"about": "In Å, with z along the outward normal. The atoms with lines are numbered, and the rest of the species and the slab's nearest atoms follow.", "cell_ang": [[10.872, 0.0, 0.0], [0.0, 10.872, 0.0], [0.0, 0.0, 26.0]], "atoms": ["Ta1 0.00 0.00 0.00", "N2 1.41 1.37 -1.49", "N3 -1.36 -1.11 -1.29", "C4 2.43 -1.90 -0.14", "N5 1.72 -0.81 0.50", "Si6 0.70 2.07 -3.10", "C 2.63 0.61 -1.87", "C 1.88 2.50 -0.66", "H 3.17 0.31 -0.97", "H 2.38 -0.27 -2.46", "H 3.31 1.23 -2.46", "H 1.07 3.22 -0.51", "H 2.71 3.01 -1.15", "H 2.24 2.13 0.31", "C 2.34 -0.45 1.76", "H 3.50 -1.67 -0.25", "H 2.06 -2.13 -1.14", "H 2.35 -2.82 0.45", "H 1.74 0.27 2.31", "H 3.33 -0.01 1.58", "H 2.47 -1.33 2.39", "C -0.20 2.46 1.88", "N -0.61 1.67 0.74", "C -1.83 2.13 0.11", "H 0.71 2.07 2.33", "H -0.99 2.47 2.64", "H -0.02 3.49 1.57", "H -2.66 2.17 0.84", "H -2.15 1.48 -0.71", "H -1.69 3.12 -0.36", "C -0.61 -2.38 -1.47", "C -2.63 -1.41 -0.55", "H 0.20 -2.24 -2.19", "H -1.27 -3.16 -1.85", "H -0.20 -2.75 -0.52", "H -2.41 -2.04 0.31", "H -3.11 -0.49 -0.23", "H -3.31 -1.95 -1.21", "C -1.83 -0.43 2.47", "N -0.73 -0.91 1.65", "C -0.32 -2.20 2.16", "H -2.23 0.51 2.10", "H -2.66 -1.16 2.47", "H -1.51 -0.30 3.51", "H -0.08 -2.15 3.23", "H -1.12 -2.94 2.04", "H 0.56 -2.58 1.63", "Si -1.97 -0.55 -3.10", "Si -0.08 0.20 -4.29", "Si 2.59 2.86 -4.33", "Si -0.95 3.80 -2.81", "Si 6.35 7.34 -2.84", "Si 7.21 12.00 -2.79", "Si 1.82 6.39 -2.86", "Si 8.06 8.34 -4.19", "Si 2.75 8.10 -4.25", "Si 5.62 11.00 -4.23", "Si 3.42 4.88 -3.55", "Si 4.81 8.94 -3.54", "Si 4.10 1.46 -5.52", "Si 1.37 9.60 -5.50", "Si -1.39 1.50 -5.75", "Si 1.31 4.21 -5.79", "Si -2.59 2.74 -4.19", "Si 0.09 5.42 -4.20"]}, "run_times": ["the ground state of a slab in VASP, in PBEsol and then r²SCAN, with its answer to a field (118 atoms): 587 s on 16 vCPUs (Intel Xeon).", "the ground state of a slab in VASP, in PBEsol and then r²SCAN and then HSE06 (118 atoms): 709 s on 16 vCPUs (AMD EPYC).", "a core hole of a slab in VASP, in PBEsol and then r²SCAN, 6 runs (118 atoms): 304 to 520 s each on 16 vCPUs (AMD EPYC, Intel Xeon).", "a core hole of a slab in VASP, in PBEsol and then r²SCAN and then HSE06, 6 runs (118 atoms): 417 to 734 s each on 16 vCPUs (AMD EPYC, Intel Xeon)."]}